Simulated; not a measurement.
{"subject": "A substitution in water: the Si–O bond of C[Si]1(C)O[Si](C)(C)O[Si:1](C)(C)[O:2][Si](C)(C)O1, attacked in water by H₃O⁺ (hydrolysis), with 3 further water molecules", "context": "The etchant is met in acid baths. Clusters and etchants are crossed systematically, so this needn't be a workable etch, and one step's rate isn't a film's etch rate.", "cluster_smiles": "C[Si]1(C)O[Si](C)(C)O[Si:1](C)(C)[O:2][Si](C)(C)O1", "etchant_smiles": "[OH3+:3]", "numbered_atoms": "1 is the centre, 2 leaves it, and 3 or an atom like it attacks. Protons on N, O, S and halogens are free to move, so the names are of the starting forms.", "total_charge": 1, "method": {"search": "A learned potential (OrbMol-v2), with a correction for the solvent that we fitted to DFT, searched at random for the complexes, intermediates and saddles, with protons passing directly or by way of the other molecules. It kept only paths on which the named etchant breaks the named bond, though a water may bind the centre too, and which leave the cluster's other bonds whole. So an attack by another of the molecules, on another bond or on a capping group may be faster. Most of that search ran on a quicker network that we taught to copy the potential, which then refined the lowest. All structures are closed shells, so no path by way of radicals, or of the solid's own electrons and holes, was searched.", "structures_and_vibrations": "B3LYP-D4 in PySCF, in a C-PCM continuum of water with SMD's radii (but at least 2 Å for metals), then converged the lowest candidates, followed each saddle downhill to both its ends by relaxations in short steps, and gave the vibrations, by differences of its forces. Its basis is def2-SVP on H to F, and def2-TZVP on heavier atoms without the main groups' f functions, with diffuse functions on N, chalcogens and halogens. Every structure, vibration and energy here is from DFT or beyond. ", "energies": "Final energies are single points by PySCF, in the def2-TZVPD basis with density fitting, in SMD's continuum of water at 25 °C, with SMD18's radii for Br and I and at least 2 Å for each metal. Elements past Kr have def2's scalar-relativistic core potentials, and there is no other relativity, no spin–orbit coupling and no counterpoise correction. The second continuum is C-PCM, with 1.2 times the van der Waals radii (1.32 Å for H, and at least 2.4 Å for metals) and no surface tensions. The values in a vacuum are on the same structures. There most ions with two or more negative charges don't bind their last electrons, which only the basis holds in.", "charges_and_bond_orders": "Charges, Wiberg's bond orders (both in intrinsic atomic orbitals) and frontier levels are ωB97M-V's in SMD. Atoms are numbered by their lines in that point's own structure, and angles are in degrees.", "free_energies": "A free energy adds to each method's energy the zero-point and thermal terms of a rigid rotor and harmonic oscillator, with Grimme's free-rotor entropy for soft modes, at 1 mol/L. Each state is the lowest arrangement that was found for it, with no symmetry number or entropy of conformers, so values are for one bond. Changes of conformer and of hydrogen bonds, the moves of protons away from an intermediate's centre or within the reactants' and products' complexes, and a metal's uptake of water are all taken to be fast.", "barriers_and_rates": "The barrier is the largest rise in free energy along the path, from the separate reactants, their complex, or any intermediate that is reached before that rise's top. B3LYP-D4, with estimated thermal terms, judges which minima off the path are so reached. But where such a minimum seemed deep enough to raise the barrier, and its way in lay within about 30 kJ/mol of that top, ωB97M-V at 25 °C settles it for all methods. Every method's barrier is along the path that is lowest by ωB97M-V, which needn't be its own lowest. Rates are Eyring's, with no tunnelling or recrossing. The continuum is that of pure water at 25 °C at every temperature, which is a rough stand-in for a hot or concentrated bath, and its own entropy is counted in the energy. Bringing molecules together costs a gas's entropy here, so a barrier from the separate reactants probably grows too fast with temperature, by roughly 15 kJ/mol in 100 K, and these rates give no reliable activation energy."}, "known_errors": "These calculations missed their check against measurements, in every method. On 31 measured rates of molecules in water, ωB97M-V's barriers are 13 kJ/mol (17%) off on average, which is over a hundredfold in rate. It orders 49 of 53 clearly different pairs of molecules' rates rightly, but its differences are about as far off as the measured ones are large. Against 19 etch rates of Si, Ge and their compounds, each taken as one site's barrier, it's 27 kJ/mol (30%) off, and orders only 16 of 21 clear pairs rightly, so it doesn't predict selectivities. Its 22 activation energies are 30 kJ/mol (51%) too low on average. No molecule tested an oxidation, fluoride's attack on Si, or any bond of Si or Ge but Si–O, and nothing tested HfO₂, ZrO₂, a low-k film or any III–V compound but AlN. For Si–O bonds, ωB97M-V's barriers are 13 kJ/mol (19%) too high on average for four methylsiloxanes with H₃O⁺ and OH⁻, but 30 (30%) too low against six etch rates of silica. H₃O⁺ has to stay beside the bond, and one of its own few waters attacks, so its barrier is probably higher than in a bath. Water's own path also runs in such a bath, so a barrier above water's doesn't mean that this etchant slows the step. In our own tests, three new searches in place of the one, with an earlier and less thorough way of following them up, moved 102 barriers by 4 kJ/mol (6%) on average, 13 of them by over 10, and by at most 26. Converging and vibrating the structures again in a triple-zeta basis on every atom moved 21 smaller cases' barriers by 1.2 kJ/mol (1.4%) on average, and by at most 4. The forces leave out the grid's response. Adding it, on a finer grid, moved 34 structures' free energies by 0.3 kJ/mol on average (0.4% of a typical barrier), and by at most 3.", "separate_reactants": {"about": "The zero of every level is the cluster alone at 1 mol/L, and the etchant together with its waters at 1 mol/L, each in the continuum.", "cluster": {"centre": "Si9", "centre's_charge": 1.72, "centre's_neighbours": [{"atoms": "Si9–O12", "group": "O(Si), which leaves", "length_ang": 1.652, "bond_order": 0.72, "charge": -1.0, "hydrogen_bonds_accepted": 0}, {"atoms": "Si9–O8", "group": "O(Si)", "length_ang": 1.651, "bond_order": 0.72, "charge": -1.0, "hydrogen_bonds_accepted": 0, "angle_from_the_leaving_atom": 108}, {"atoms": "Si9–C10", "group": "CH₃", "length_ang": 1.853, "bond_order": 0.82, "charge": -0.92, "angle_from_the_leaving_atom": 109}, {"atoms": "Si9–C11", "group": "CH₃", "length_ang": 1.855, "bond_order": 0.81, "charge": -0.92, "angle_from_the_leaving_atom": 108}], "highest_filled_eV": -10.013, "lowest_empty_eV": 0.887}, "etchant_with_its_waters": {"molecules": "H₃O⁺ + 3 H₂O", "highest_filled_eV": -12.24, "imaginary_modes_counted_as_real_per_cm": ["30i"]}}, "mechanism": "associative: the centre takes a new group, and the bond breaks afterwards", "lowest_path_found": [{"point": "the reactants' complex", "molecules": "Si₄C₈H₂₄O₄ + H₃O⁺ + 3 H₂O", "free_energy_at_25_C_kJ_per_mol": {"ωB97M-V": 26.2, "PBE0-D3(BJ)": 18.8, "r²SCAN-D4": 20.7, "LC-ωPBE-D3(BJ)": 25.0, "ωB97M-V in C-PCM": 34.6}, "energy_without_thermal_terms_by_ωB97M-V_kJ_per_mol": -55.8, "centre": "Si9", "centre's_charge": 1.7, "centre's_neighbours": [{"atoms": "Si9–O12", "group": "O(Si), which leaves", "length_ang": 1.665, "bond_order": 0.7, "charge": -0.98, "hydrogen_bonds_accepted": 1}, {"atoms": "Si9–O8", "group": "O(Si)", "length_ang": 1.662, "bond_order": 0.71, "charge": -0.98, "hydrogen_bonds_accepted": 1, "angle_from_the_leaving_atom": 107}, {"atoms": "Si9–C10", "group": "CH₃", "length_ang": 1.851, "bond_order": 0.82, "charge": -0.92, "angle_from_the_leaving_atom": 110}, {"atoms": "Si9–C11", "group": "CH₃", "length_ang": 1.849, "bond_order": 0.84, "charge": -0.91, "angle_from_the_leaving_atom": 108}]}, {"point": "saddle 1", "what": "Between the two ends of its descents, Si9–O20 forms and H45 moves from O18 to O12.", "unstable_mode_per_cm": "92i", "that_mode_mostly_changes": ["Si9–O20"], "free_energy_at_25_C_kJ_per_mol": {"ωB97M-V": 90.2, "PBE0-D3(BJ)": 95.1, "r²SCAN-D4": 97.3, "LC-ωPBE-D3(BJ)": 93.2, "ωB97M-V in C-PCM": 96.5}, "energy_without_thermal_terms_by_ωB97M-V_kJ_per_mol": 17.8, "centre": "Si9", "centre's_charge": 1.65, "centre's_neighbours": [{"atoms": "Si9–O12", "group": "OH(Si), which leaves", "length_ang": 1.849, "bond_order": 0.45, "charge": -0.83, "hydrogen_bonds_accepted": 0}, {"atoms": "Si9–O8", "group": "O(Si)", "length_ang": 1.645, "bond_order": 0.74, "charge": -0.97, "hydrogen_bonds_accepted": 1, "angle_from_the_leaving_atom": 96}, {"atoms": "Si9–C10", "group": "CH₃", "length_ang": 1.851, "bond_order": 0.86, "charge": -0.89, "angle_from_the_leaving_atom": 95}, {"atoms": "Si9–C11", "group": "CH₃", "length_ang": 1.857, "bond_order": 0.86, "charge": -0.89, "angle_from_the_leaving_atom": 97}, {"atoms": "Si9–O20", "group": "OH₂", "length_ang": 2.343, "bond_order": 0.2, "charge": -0.74, "hydrogen_bonds_accepted": 0, "angle_from_the_leaving_atom": 178}], "other_changing_bonds": [{"atoms": "O12–H45", "length_ang": 1.036, "bond_order": 0.62}, {"atoms": "O18–H45", "length_ang": 1.502, "bond_order": 0.2}], "other_imaginary_modes_counted_as_real_per_cm": ["111i"]}, {"point": "intermediate 1", "what": "an adduct", "molecules": "Si₄C₈H₂₇O₅⁺ + 3 H₂O", "free_energy_at_25_C_kJ_per_mol": {"ωB97M-V": 87.2, "PBE0-D3(BJ)": 91.6, "r²SCAN-D4": 93.8, "LC-ωPBE-D3(BJ)": 89.2, "ωB97M-V in C-PCM": 93.7}, "energy_without_thermal_terms_by_ωB97M-V_kJ_per_mol": 12.2, "centre": "Si9", "centre's_charge": 1.63, "centre's_neighbours": [{"atoms": "Si9–O12", "group": "OH(Si), which leaves", "length_ang": 1.95, "bond_order": 0.37, "charge": -0.83, "hydrogen_bonds_accepted": 0}, {"atoms": "Si9–O8", "group": "O(Si)", "length_ang": 1.655, "bond_order": 0.72, "charge": -0.97, "hydrogen_bonds_accepted": 1, "angle_from_the_leaving_atom": 91}, {"atoms": "Si9–C10", "group": "CH₃", "length_ang": 1.858, "bond_order": 0.85, "charge": -0.88, "angle_from_the_leaving_atom": 90}, {"atoms": "Si9–C11", "group": "CH₃", "length_ang": 1.862, "bond_order": 0.85, "charge": -0.89, "angle_from_the_leaving_atom": 92}, {"atoms": "Si9–O20", "group": "OH₂", "length_ang": 2.035, "bond_order": 0.34, "charge": -0.7, "hydrogen_bonds_accepted": 0, "angle_from_the_leaving_atom": 178}]}, {"point": "saddle 2", "what": "Between the two ends of its descents, Si9–O12 breaks and H52 moves from O20 to O18.", "unstable_mode_per_cm": "65i", "that_mode_mostly_changes": ["Si9–O12"], "free_energy_at_25_C_kJ_per_mol": {"ωB97M-V": 95.4, "PBE0-D3(BJ)": 99.0, "r²SCAN-D4": 99.7, "LC-ωPBE-D3(BJ)": 98.3, "ωB97M-V in C-PCM": 99.5}, "energy_without_thermal_terms_by_ωB97M-V_kJ_per_mol": 16.9, "centre": "Si9", "centre's_charge": 1.66, "centre's_neighbours": [{"atoms": "Si9–O12", "group": "OH(Si), which leaves", "length_ang": 2.208, "bond_order": 0.24, "charge": -0.84, "hydrogen_bonds_accepted": 0}, {"atoms": "Si9–O8", "group": "O(Si)", "length_ang": 1.635, "bond_order": 0.76, "charge": -0.98, "hydrogen_bonds_accepted": 0, "angle_from_the_leaving_atom": 86}, {"atoms": "Si9–C10", "group": "CH₃", "length_ang": 1.856, "bond_order": 0.84, "charge": -0.89, "angle_from_the_leaving_atom": 87}, {"atoms": "Si9–C11", "group": "CH₃", "length_ang": 1.857, "bond_order": 0.85, "charge": -0.89, "angle_from_the_leaving_atom": 88}, {"atoms": "Si9–O20", "group": "OH₂", "length_ang": 1.893, "bond_order": 0.43, "charge": -0.7, "hydrogen_bonds_accepted": 0, "angle_from_the_leaving_atom": 179}], "other_changing_bonds": [{"atoms": "O18–H52", "length_ang": 1.496, "bond_order": 0.21}, {"atoms": "O20–H52", "length_ang": 1.039, "bond_order": 0.62}]}, {"point": "the products' complex", "molecules": "Si₄C₈H₂₆O₅ + H₃O⁺ + 2 H₂O", "energy_without_thermal_terms_by_ωB97M-V_kJ_per_mol": -30.3, "centre": "Si9", "centre's_charge": 1.72, "centre's_neighbours": [{"atoms": "Si9–O12", "group": "OH(Si), which leaves", "length_ang": 3.932, "bond_order": 0, "charge": -0.88, "hydrogen_bonds_accepted": 1}, {"atoms": "Si9–O8", "group": "O(Si)", "length_ang": 1.648, "bond_order": 0.72, "charge": -1.0, "hydrogen_bonds_accepted": 0}, {"atoms": "Si9–C10", "group": "CH₃", "length_ang": 1.851, "bond_order": 0.83, "charge": -0.92}, {"atoms": "Si9–C11", "group": "CH₃", "length_ang": 1.851, "bond_order": 0.82, "charge": -0.92}, {"atoms": "Si9–O20", "group": "OH", "length_ang": 1.672, "bond_order": 0.71, "charge": -0.86, "hydrogen_bonds_accepted": 1}]}], "barrier": {"range_over_the_methods_kJ_per_mol": 4.3, "that_range_as_percent_of_ωB97M-V's_barrier": 5, "by_ωB97M-V_it_runs": "from the separate reactants to saddle 2", "its_parts_by_ωB97M-V_kJ_per_mol": {"energy_in_a_vacuum": -43.7, "the_continuum": 60.6, "zero_point_energy": 15.6, "thermal_enthalpy": -4.5, "minus_T_times_entropy": 67.5}, "the_same_rise_by_the_structures'_B3LYP-D4_kJ_per_mol": 105.4}, "rates": [{"celsius": 25, "barrier_by_ωB97M-V_kJ_per_mol": 95.4, "log10_of_the_rate_per_second_with_1_mol_per_L_of_etchant": {"ωB97M-V": -3.9, "PBE0-D3(BJ)": -4.6, "r²SCAN-D4": -4.7, "LC-ωPBE-D3(BJ)": -4.4, "ωB97M-V in C-PCM": -4.6}, "log10_of_the_dilute_rate_constant_from_the_separate_reactants_by_ωB97M-V_L_per_mol_s": -3.9}, {"celsius": 80, "barrier_by_ωB97M-V_kJ_per_mol": 107.4, "log10_of_the_rate_per_second_with_1_mol_per_L_of_etchant": {"ωB97M-V": -3.0, "PBE0-D3(BJ)": -3.5, "r²SCAN-D4": -3.6, "LC-ωPBE-D3(BJ)": -3.4, "ωB97M-V in C-PCM": -3.6}}, {"celsius": 160, "barrier_by_ωB97M-V_kJ_per_mol": 124.4, "log10_of_the_rate_per_second_with_1_mol_per_L_of_etchant": {"ωB97M-V": -2.1, "PBE0-D3(BJ)": -2.5, "r²SCAN-D4": -2.6, "LC-ωPBE-D3(BJ)": -2.4, "ωB97M-V in C-PCM": -2.5}}], "another_path": {"mechanism": "direct: no adduct of the new group was found to lie on the path", "points": ["the reactants' complex", {"point": "saddle 3", "what": "Between the two ends of its descents, Si9–O17 forms, Si9–O12 breaks, H45 moves from O18 to O12 and H47 moves from O17 to O20.", "unstable_mode_per_cm": "99i", "that_mode_mostly_changes": ["Si9–O12"], "free_energy_at_25_C_kJ_per_mol": {"ωB97M-V": 99.1, "PBE0-D3(BJ)": 104.3, "r²SCAN-D4": 104.2, "LC-ωPBE-D3(BJ)": 104.0, "ωB97M-V in C-PCM": 102.7}, "energy_without_thermal_terms_by_ωB97M-V_kJ_per_mol": 21.6, "centre": "Si9", "centre's_charge": 1.66, "centre's_neighbours": [{"atoms": "Si9–O12", "group": "OH(Si), which leaves", "length_ang": 2.32, "bond_order": 0.19, "charge": -0.86, "hydrogen_bonds_accepted": 0}, {"atoms": "Si9–O8", "group": "O(Si)", "length_ang": 1.628, "bond_order": 0.77, "charge": -0.98, "hydrogen_bonds_accepted": 0, "angle_from_the_leaving_atom": 82}, {"atoms": "Si9–C10", "group": "CH₃", "length_ang": 1.85, "bond_order": 0.85, "charge": -0.89, "angle_from_the_leaving_atom": 91}, {"atoms": "Si9–C11", "group": "CH₃", "length_ang": 1.854, "bond_order": 0.86, "charge": -0.89, "angle_from_the_leaving_atom": 83}, {"atoms": "Si9–O17", "group": "OH₂", "length_ang": 1.884, "bond_order": 0.44, "charge": -0.69, "hydrogen_bonds_accepted": 0, "angle_from_the_leaving_atom": 174}], "other_changing_bonds": [{"atoms": "O17–H47", "length_ang": 1.035, "bond_order": 0.63}, {"atoms": "O20–H47", "length_ang": 1.517, "bond_order": 0.2}]}, "the products' complex"], "barrier_at_25_C_kJ_per_mol": {"ωB97M-V": 99.1, "PBE0-D3(BJ)": 104.3, "r²SCAN-D4": 104.2, "LC-ωPBE-D3(BJ)": 104.0, "ωB97M-V in C-PCM": 102.7}}, "net_reaction": {"about": "That bond's reaction with the neutral reagent, between separate molecules in the continuum with no explicit water, each at 1 mol/L but for water, which is pure. Against eight measured equilibria, ωB97M-V's net reactions are 28 kJ/mol (109%) too favourable for the four in which HF replaces a borate's OH, and 6 (47%) off on average for the rest.", "smiles": "C[Si]1(C)O[Si](C)(C)O[Si](C)(C)O[Si](C)(C)O1 + O >> C[Si](C)(O)O[Si](C)(C)O[Si](C)(C)O[Si](C)(C)O", "free_energy_at_25_C_kJ_per_mol": {"ωB97M-V": 30.9, "PBE0-D3(BJ)": 28.2, "r²SCAN-D4": 27.6, "LC-ωPBE-D3(BJ)": 32.8, "ωB97M-V in C-PCM": 30.9}, "energy_without_thermal_terms_by_ωB97M-V_kJ_per_mol": -1.2}, "starts_in_the_search": 10656, "doubts": ["Some of these results are doubtful; see the notes after them."], "series": ["C[Si]1(C)O[Si](C)(C)O[Si:1](C)(C)[O:2][Si](C)(C)O1 with each etchant"], "structures_ang": {"the separate cluster": ["C 1.148 -1.465 -2.537", "Si -0.478 -1.231 -1.677", "C -1.889 -2.091 -2.514", "O -0.325 -1.808 -0.136", "Si -0.747 -1.422 1.413", "C -0.209 -2.813 2.513", "C -2.565 -1.064 1.508", "O 0.065 -0.047 1.837", "Si 1.383 0.842 1.393", "C 1.579 2.221 2.615", "C 2.876 -0.251 1.265", "O 1.089 1.478 -0.104", "Si -0.165 1.811 -1.124", "C -1.462 2.797 -0.237", "C 0.524 2.667 -2.615", "O -0.845 0.377 -1.585", "H 1.414 -2.534 -2.589", "H 1.106 -1.072 -3.566", "H 1.952 -0.937 -1.999", "H -2.020 -1.722 -3.545", "H -1.708 -3.178 -2.560", "H -2.829 -1.923 -1.964", "H -0.729 -3.748 2.250", "H 0.876 -2.983 2.420", "H -0.431 -2.582 3.567", "H -2.858 -0.789 2.535", "H -3.152 -1.947 1.209", "H -2.832 -0.230 0.840", "H 1.768 1.827 3.627", "H 2.425 2.870 2.336", "H 0.668 2.842 2.650", "H 3.096 -0.726 2.235", "H 2.711 -1.047 0.522", "H 3.762 0.328 0.958", "H -2.313 3.015 -0.902", "H -1.048 3.755 0.117", "H -1.842 2.242 0.636", "H 0.989 3.627 -2.339", "H 1.288 2.041 -3.104", "H -0.273 2.870 -3.348"], "the reactants' complex": ["C 0.455 -0.213 3.324", "Si 1.508 -0.409 1.812", "C 3.179 -1.126 2.154", "O 1.717 1.041 1.059", "Si 0.898 2.337 0.453", "C 0.148 3.329 1.825", "C 2.066 3.318 -0.595", "O -0.356 1.729 -0.460", "Si -0.639 0.925 -1.886", "C 0.571 1.434 -3.191", "C -2.394 1.236 -2.375", "O -0.462 -0.698 -1.560", "Si 0.671 -1.707 -0.874", "C 0.107 -3.447 -1.135", "C 2.345 -1.352 -1.583", "O 0.682 -1.409 0.762", "O -2.980 -1.934 -1.622", "O -3.258 -1.344 0.866", "O -1.434 -2.748 1.980", "O -2.548 1.095 1.222", "H 0.332 -1.177 3.845", "H -0.543 0.167 3.059", "H 0.921 0.498 4.024", "H 3.769 -1.207 1.228", "H 3.735 -0.493 2.865", "H 3.085 -2.133 2.593", "H -0.512 2.711 2.453", "H 0.940 3.748 2.468", "H -0.442 4.167 1.420", "H 2.569 2.684 -1.341", "H 2.838 3.781 0.041", "H 1.533 4.123 -1.126", "H 0.354 0.893 -4.127", "H 1.608 1.212 -2.899", "H 0.492 2.514 -3.393", "H -2.649 0.676 -3.289", "H -2.535 2.310 -2.582", "H -3.097 0.943 -1.581", "H 0.838 -4.151 -0.704", "H -0.869 -3.631 -0.662", "H 0.016 -3.664 -2.212", "H 2.338 -1.495 -2.676", "H 3.094 -2.035 -1.151", "H 2.663 -0.319 -1.375", "H -2.884 -2.893 -1.729", "H -2.077 -1.568 -1.754", "H -3.193 -1.589 -0.128", "H -2.552 -1.912 1.356", "H -2.984 -0.360 0.973", "H -0.620 -2.326 1.618", "H -1.389 -2.612 2.940", "H -3.258 1.723 1.021", "H -1.796 1.361 0.648"], "saddle 1": ["C -2.587 -1.463 2.223", "Si -0.975 -0.625 2.579", "C -0.588 -0.467 4.381", "O -0.995 0.874 1.879", "Si 0.069 1.806 1.031", "C 1.674 1.971 1.939", "C -0.745 3.424 0.661", "O 0.401 0.989 -0.387", "Si -0.431 0.184 -1.555", "C 0.565 -0.236 -3.058", "C -2.285 0.268 -1.521", "O -0.273 -1.483 -0.772", "Si 0.744 -2.138 0.456", "C 0.390 -3.950 0.450", "C 2.492 -1.694 0.085", "O 0.265 -1.457 1.860", "O 2.980 1.721 -1.383", "O -1.889 -3.072 -1.912", "O 1.635 3.580 -2.862", "O -0.714 2.265 -2.593", "H -2.606 -2.472 2.668", "H -2.742 -1.562 1.137", "H -3.429 -0.888 2.642", "H -0.542 -1.458 4.861", "H -1.365 0.125 4.892", "H 0.381 0.036 4.528", "H 1.507 2.430 2.926", "H 2.143 0.986 2.089", "H 2.378 2.608 1.380", "H -1.712 3.276 0.152", "H -0.103 4.041 0.013", "H -0.930 3.981 1.594", "H 0.031 -1.012 -3.630", "H 0.755 0.617 -3.721", "H 1.527 -0.667 -2.741", "H -2.721 -0.572 -0.963", "H -2.618 1.204 -1.048", "H -2.682 0.252 -2.548", "H 0.998 -4.445 1.225", "H 0.639 -4.403 -0.523", "H -0.671 -4.148 0.668", "H 2.647 -0.607 0.106", "H 3.153 -2.153 0.839", "H 2.787 -2.074 -0.906", "H -0.927 -2.164 -1.201", "H 2.163 1.381 -0.963", "H 3.498 2.089 -0.651", "H -2.744 -3.091 -1.451", "H -1.578 -3.992 -1.908", "H 1.968 3.587 -3.773", "H 2.228 2.958 -2.371", "H 0.133 2.772 -2.713", "H -1.301 2.866 -2.109"], "intermediate 1": ["C -2.580 -1.466 2.232", "Si -0.968 -0.624 2.580", "C -0.575 -0.478 4.383", "O -0.998 0.882 1.896", "Si 0.067 1.819 1.055", "C 1.665 1.991 1.974", "C -0.755 3.437 0.691", "O 0.411 1.019 -0.365", "Si -0.436 0.328 -1.607", "C 0.585 -0.239 -3.052", "C -2.295 0.283 -1.513", "O -0.273 -1.432 -0.781", "Si 0.732 -2.102 0.424", "C 0.380 -3.918 0.412", "C 2.491 -1.674 0.074", "O 0.271 -1.446 1.852", "O 2.992 1.757 -1.338", "O -1.897 -3.054 -1.983", "O 1.587 3.430 -2.949", "O -0.647 2.138 -2.512", "H -2.591 -2.476 2.672", "H -2.744 -1.561 1.147", "H -3.421 -0.896 2.659", "H -0.522 -1.472 4.856", "H -1.351 0.108 4.902", "H 0.393 0.028 4.530", "H 1.487 2.431 2.968", "H 2.148 1.011 2.110", "H 2.363 2.648 1.430", "H -1.716 3.287 0.173", "H -0.112 4.063 0.053", "H -0.953 3.987 1.626", "H 0.053 -1.057 -3.566", "H 0.796 0.551 -3.784", "H 1.538 -0.653 -2.688", "H -2.671 -0.551 -0.907", "H -2.678 1.221 -1.083", "H -2.712 0.195 -2.530", "H 0.984 -4.418 1.186", "H 0.632 -4.367 -0.563", "H -0.682 -4.116 0.624", "H 2.657 -0.589 0.107", "H 3.141 -2.147 0.829", "H 2.791 -2.045 -0.919", "H -0.907 -2.093 -1.221", "H 2.177 1.416 -0.915", "H 3.483 2.182 -0.618", "H -2.783 -3.015 -1.588", "H -1.623 -3.981 -1.888", "H 1.892 3.356 -3.866", "H 2.219 2.884 -2.413", "H 0.203 2.651 -2.710", "H -1.250 2.767 -2.086"], "saddle 2": ["C 2.765 -0.893 2.419", "Si 0.962 -0.550 2.170", "C -0.067 -0.915 3.664", "O 0.376 -1.469 0.911", "Si 0.626 -1.724 -0.714", "C 0.161 -3.477 -1.087", "C 2.377 -1.327 -1.171", "O -0.396 -0.732 -1.536", "Si -1.457 0.511 -1.471", "C -2.298 0.910 0.134", "C -1.534 1.619 -2.958", "O 0.247 1.724 -0.763", "Si 0.880 2.262 0.700", "C 2.663 2.678 0.411", "C -0.126 3.689 1.312", "O 0.746 1.033 1.777", "O -2.125 -2.634 1.534", "O -3.640 -2.490 -0.683", "O 1.956 1.770 -2.803", "O -2.910 -0.523 -2.104", "H 2.937 -1.964 2.618", "H 3.145 -0.319 3.280", "H 3.352 -0.609 1.532", "H 0.299 -0.331 4.524", "H -0.017 -1.984 3.928", "H -1.122 -0.649 3.493", "H 0.796 -4.178 -0.523", "H 0.289 -3.686 -2.162", "H -0.890 -3.673 -0.824", "H 2.653 -0.306 -0.869", "H 2.507 -1.409 -2.262", "H 3.074 -2.029 -0.687", "H -2.531 1.985 0.166", "H -1.656 0.681 0.993", "H -3.239 0.353 0.248", "H -1.498 1.014 -3.879", "H -0.734 2.367 -2.999", "H -2.501 2.148 -2.950", "H 3.132 3.007 1.353", "H 3.215 1.800 0.041", "H 2.768 3.491 -0.326", "H -1.176 3.403 1.470", "H -0.098 4.519 0.588", "H 0.279 4.057 2.270", "H 0.896 1.731 -1.525", "H -1.250 -2.222 1.364", "H -2.500 -2.120 2.265", "H -3.101 -2.532 0.155", "H -4.562 -2.398 -0.397", "H 2.779 1.320 -2.553", "H 1.605 1.245 -3.540", "H -3.219 -1.323 -1.519", "H -2.834 -0.851 -3.017"], "the products' complex": ["C -0.191 -2.689 2.706", "Si -0.225 -1.042 1.862", "C -0.642 0.362 2.999", "O 1.276 -0.806 1.177", "Si 2.353 0.454 1.006", "C 3.083 0.876 2.653", "C 3.620 -0.053 -0.248", "O 1.501 1.755 0.464", "Si 0.789 2.392 -0.880", "C -0.571 3.520 -0.329", "C 2.084 3.183 -1.940", "O -2.292 0.050 -1.577", "Si -2.693 -0.658 -0.116", "C -3.704 -2.180 -0.431", "C -3.558 0.642 0.878", "O -1.290 -1.105 0.614", "O 1.492 -2.639 -0.866", "O -1.528 -1.736 -3.562", "O 0.896 -1.075 -2.776", "O 0.134 1.147 -1.782", "H 0.079 -3.488 1.996", "H 0.547 -2.693 3.525", "H -1.179 -2.928 3.132", "H -1.643 0.211 3.432", "H 0.084 0.423 3.826", "H -0.640 1.324 2.465", "H 3.605 0.004 3.079", "H 3.813 1.696 2.553", "H 2.304 1.192 3.365", "H 4.373 0.744 -0.362", "H 3.161 -0.232 -1.232", "H 4.140 -0.973 0.063", "H -0.169 4.336 0.293", "H -1.088 3.968 -1.193", "H -1.313 2.968 0.270", "H 2.826 2.436 -2.266", "H 2.616 3.970 -1.381", "H 1.636 3.639 -2.837", "H -3.146 -2.897 -1.055", "H -3.955 -2.679 0.519", "H -4.645 -1.931 -0.948", "H -2.927 1.538 0.989", "H -3.798 0.267 1.885", "H -4.499 0.942 0.388", "H 2.394 -2.989 -0.929", "H -2.122 -0.566 -2.326", "H -1.800 -2.653 -3.390", "H -1.751 -1.569 -4.493", "H 0.700 -0.155 -2.362", "H 1.166 -1.721 -2.011", "H 0.011 -1.394 -3.139", "H 1.493 -2.047 -0.077", "H -0.805 0.858 -1.629"], "saddle 3": ["C -2.702 -1.887 2.387", "Si -0.876 -1.594 2.235", "C 0.122 -2.485 3.516", "O -0.364 -2.095 0.748", "Si -0.342 -1.668 -0.842", "C 0.463 -3.035 -1.800", "C -2.059 -1.267 -1.415", "O 0.573 -0.308 -0.993", "Si 1.809 0.602 -0.452", "C 2.533 0.268 1.217", "C 2.153 2.197 -1.331", "O 0.079 1.822 0.495", "Si -0.790 1.574 1.906", "C -0.079 2.671 3.218", "C -2.581 1.894 1.543", "O -0.567 0.018 2.373", "O 3.118 -0.372 -1.396", "O -1.355 2.229 -1.739", "O -0.119 0.837 -3.901", "O 2.394 -0.352 -3.837", "H -3.251 -1.345 1.600", "H -2.936 -2.960 2.291", "H -3.074 -1.541 3.365", "H -0.028 -3.574 3.440", "H -0.173 -2.168 4.530", "H 1.196 -2.275 3.388", "H -0.116 -3.970 -1.723", "H 0.540 -2.765 -2.866", "H 1.480 -3.226 -1.421", "H -2.722 -2.140 -1.301", "H -2.062 -0.972 -2.477", "H -2.480 -0.437 -0.827", "H 2.127 0.920 1.999", "H 3.622 0.427 1.166", "H 2.355 -0.778 1.509", "H 1.296 2.503 -1.946", "H 3.037 2.118 -1.979", "H 2.334 2.991 -0.591", "H -0.197 3.732 2.943", "H 0.995 2.470 3.361", "H -0.589 2.506 4.181", "H -2.946 1.215 0.755", "H -2.738 2.931 1.206", "H -3.191 1.729 2.446", "H -0.474 1.987 -0.321", "H 3.275 -1.289 -1.108", "H 2.891 -0.403 -2.405", "H -2.212 1.790 -1.626", "H -0.924 1.748 -2.482", "H -0.729 0.093 -4.040", "H -0.213 1.378 -4.701", "H 2.986 0.164 -4.407", "H 1.513 0.096 -3.892"]}, "notes_on_the_results": {"doubts": ["For saddle 1: a further imaginary mode of 111i cm⁻¹ remained, though it was pushed along that mode and relaxed again."]}, "run_times": ["search by a learned potential (OrbMol-v2) plus a model of solvation (53 atoms): 1,793 s on 32 vCPUs (AMD EPYC).", "convergence of saddles, with the descents to their ends, by B3LYP-D4 in C-PCM water, in PySCF, 4 runs (53 atoms): 1,280 to 4,383 s each on 32 vCPUs (AMD EPYC, Intel Xeon).", "relaxation of the lowest candidates by B3LYP-D4 in C-PCM water, in PySCF, 3 runs (53 atoms): 1,630 to 1,960 s each on 32 vCPUs (AMD EPYC, Intel Xeon).", "vibrations by B3LYP-D4 in C-PCM water, in PySCF, 22 runs (40 to 53 atoms): 730 to 2,372 s each on 32 vCPUs (AMD EPYC, Intel Xeon).", "search by a learned potential (OrbMol-v2) plus a model of solvation, 3 runs (13 to 43 atoms): 310 to 1,642 s each on 16 vCPUs (AMD EPYC).", "relaxation of the lowest candidates by B3LYP-D4 in C-PCM water, in PySCF, 2 runs (40 to 43 atoms): 754 to 1,139 s each on 16 vCPUs (AMD EPYC).", "relaxation of the lowest candidates by B3LYP-D4 in C-PCM water, in PySCF, 2 runs (3 to 13 atoms): 17 to 107 s each on 4 vCPUs (AMD EPYC).", "vibrations by B3LYP-D4 in C-PCM water, in PySCF, 2 runs (3 to 13 atoms): 7 to 149 s each on 4 vCPUs (AMD EPYC, Intel Xeon).", "search by a learned potential (OrbMol-v2) plus a model of solvation (3 atoms): 10 s on 4 vCPUs (AMD EPYC).", "def2-TZVPD single points in PySCF, in four functionals in SMD water, and in ωB97M-V also in C-PCM and a vacuum, 7 runs (43 to 53 atoms): 899 to 2,984 s each on 16 vCPUs (AMD EPYC, Intel Xeon).", "def2-TZVPD single points in PySCF, in four functionals in SMD water, and in ωB97M-V also in C-PCM and a vacuum (40 atoms): 1,308 s on 8 vCPUs (AMD EPYC).", "def2-TZVPD single points in PySCF, in four functionals in SMD water, and in ωB97M-V also in C-PCM and a vacuum, 2 runs (3 to 13 atoms): 18 to 98 s each on 4 vCPUs (AMD EPYC)."]}